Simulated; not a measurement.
{"formula": "Nd2CuO4", "space_group": "I4/mmm", "property": "relaxed structure and ground state", "method": {"name": "r²SCAN0", "program": "our DFT code", "in_general": "The crystal is relaxed with density functional theory in our DFT code, a plane-wave PAW code, using r²SCAN0, a hybrid of r²SCAN with a quarter of exact exchange, with spin. DFT starts from a learned potential's guess (PET-MAD or PET-OMat) where that lies near the starting structure, and from the starting structure too where the guess goes far. A few collinear magnetic orders are tried wherever a moment survives, and the relaxation keeps the starting symmetry unless such an order lowers it. All this is at 0 K, for perfectly ordered crystals, without zero-point energy, spin–orbit coupling, a Hubbard U or long-range dispersion forces. Here r²SCAN relaxes each crystal first and searches its magnetic orders. r²SCAN0 then relaxes it again on a coarser k-mesh, and its energy is corrected to the usual mesh by the change that r²SCAN shows between the two. In HSE06, where we tested it, that leaves an error of about 2 meV per atom in an insulator, and up to 20 in a metal. Where both functionals give a crystal no moments and a gap of over 0.15 eV, and r²SCAN shows that the coarser mesh displaces its structure, that is corrected in the same way.", "caveats": ["Holding 4f in the core can leave false steps in formation energy against La and Lu, which keep it in the valence. We haven't measured them in r²SCAN0. A frozen 4f shell overstates the lanthanides' contraction. In our r²SCAN tests against measured cells, insulators' volumes were typically 2% too large with Pr or Nd and 1 to 2% too small with Dy to Tm, against 0.5% too large with Y, La or Lu.", "Our PAW files hold the 4f electrons of Nd in the core, as those of a trivalent ion, so its 4f moments and levels are left out unless a method treats that shell by name."]}, "notes": ["Nd is calculated as trivalent, with its 4f electrons held in the core, so their moment and levels are left out. Its PAW file is pslibrary's, regenerated by Quantum ESPRESSO 7.5's atomic code with an added f projector that was set by agreement with VASP.", "Holding 4f in the core can leave false steps in formation energy against La and Lu, which keep it in the valence. We haven't measured them in r²SCAN0. A frozen 4f shell overstates the lanthanides' contraction. In our r²SCAN tests against measured cells, insulators' volumes were typically 2% too large with Pr or Nd and 1 to 2% too small with Dy to Tm, against 0.5% too large with Y, La or Lu."], "structure": {"cell": {"a": 3.938, "c": 12.184}, "sites": [["Nd", "4e", 0, 0, 0.3514], ["Cu", "2a", 0, 0, 0], ["O", "4c", 0, 0.5, 0], ["O", "4d", 0, 0.5, 0.25]], "relaxed_in": "r²SCAN0", "starting_structure": "a measured one from the Crystallography Open Database", "before_relaxation": {"space_group": "I4/mmm", "cell": {"a": 3.949, "c": 12.187}, "sites": [["Nd", "4e", 0, 0, 0.3511], ["Cu", "2a", 0, 0, 0], ["O", "4c", 0, 0.5, 0], ["O", "4d", 0, 0.5, 0.25]]}}, "values": {"volume_Å3_per_atom": 13.5, "density_g_per_cm3": 7.31, "formation_energy_eV_per_atom": -2.927, "band_gap_eV": 3.88, "least_direct_gap_eV": 4.25, "magnetic_order_without_4f_moments": "antiferromagnetic", "net_spin_moment_without_4f_moments_μB_per_formula_unit": 0.0, "largest_atomic_spin_moment_without_4f_moments_μB": 0.71}, "measured": ["Measured at 293 K: a = 3.949 Å and c = 12.187 Å (Makarova et al., Acta Crystallographica B, 1996; COD 2101454). The relaxed volume is 0.6% smaller. In the measured cell, the relaxed fractional coordinates put every atom within 0.01 Å of its measured place."], "notes_on_the_results": {"notes": ["Relaxed Nd₂CuO₄: space group I4/mmm, 7 atoms in the primitive cell, 13.50 Å³ per atom, 7.31 g/cm³", "Neighbours: Nd has 8 O (4 at 2.32 and 4 at 2.68 Å) [NdO₈ cube]. Cu has 4 O at 1.97 Å [CuO₄ square]. O1 has 2 Cu at 1.97 Å (180° apart) and 4 Nd at 2.68 Å. O2 has 4 Nd at 2.32 Å. The shortest Nd–Cu distance is 3.32 Å, Nd–Nd 3.62 Å and Cu–Cu 3.94 Å.", "Formation energy: −2.927 eV per atom, from double hcp Nd (space group P6_3/mmc), fcc Cu (space group Fm-3m) and O₂ molecules.", "Magnetism: antiferromagnetic, with no net moment. Spins are opposed in all of the Cu–Cu pairs at 3.94 Å and in none at 5.57 Å. The spins form alternating (110) layers, 2.8 Å apart. The pairs that O bridges at over 140° are Cu–O–Cu at 3.94 Å (180°), all opposed. The moments within atomic spheres, whose radii are about 0.4 of each atom's shortest bond and so grow with it, are Cu ±0.71 μB. Nd's 4f moment is left out, since its 4f electrons are held in the core. r²SCAN searched the magnetic orders from five collinear starts, and its best with opposed spins was then relaxed in r²SCAN0, as were parallel spins. In r²SCAN0 it lies 150 meV per Cu below them. In r²SCAN itself, the best order with opposed spins lies 44 meV per Cu below parallel spins.", "r²SCAN had relaxed the crystal to 13.67 Å³ per atom.", "Band gap (r²SCAN0): 3.88 eV, indirect. The least direct gap is 4.25 eV. That is in the zone of the magnetic cell, which is twice as large as the crystal's primitive cell and folds its bands. On this structure r²SCAN's gap is 0.27 eV, and its least direct gap is 0.81 eV."]}, "run_times": {"this_calculation": ["Our DFT code, r²SCAN single point, 12 runs: from 7 s (7 atoms, 288 k-points, light settings) to 50 s (14 atoms, 128 k-points, spin-polarised, light settings) on 4 vCPUs, summing to 5.1 min.", "Our DFT code, r²SCAN single point, 9 runs (14 atoms, spin-polarised): from 9 s to 2.0 min (both of those: 200 k-points) on 16 vCPUs, summing to 7.6 min.", "Our DFT code, r²SCAN relaxation, 4 runs (spin-polarised): from 78 s to 5.1 min (both of those: 7 atoms, 400 k-points, 7 steps) on 16 vCPUs (Intel Xeon), summing to 12 min.", "Our DFT code, r²SCAN relaxation, with its SCF unconverged (7 atoms, 400 k-points, spin-polarised): 66 s on 16 vCPUs (Intel Xeon).", "Our DFT code, r²SCAN0 single point, 6 runs: from 43 s (7 atoms, 128 k-points) to 5.1 min (14 atoms, 64 k-points, spin-polarised) on 16 vCPUs, summing to 16 min.", "Our DFT code, PBEsol+U single point, 3 runs (14 atoms, 3×3×3 k-mesh, spin-polarised): 6 to 10 s each on 4 vCPUs (AMD EPYC), summing to 23 s.", "Our DFT code, PBEsol+U search for the lowest filling of the orbitals (14 atoms, 3×3×3 k-mesh, spin-polarised, light settings): 10 s on 4 vCPUs (AMD EPYC).", "Our DFT code, r²SCAN0 single point, with its SCF unconverged, 2 runs (14 atoms, 64 k-points, spin-polarised): 89 s to 2.3 min each on 16 vCPUs (AMD EPYC).", "Our DFT code, r²SCAN0 relaxation, 2 runs (14 atoms, 64 k-points, spin-polarised): 9.7 min (6 steps) and 20 min (7 steps) on 16 vCPUs.", "Our DFT code, r²SCAN single point with band energies, 3 runs (14 atoms, 200 k-points, spin-polarised): from 15 s (bands at 59 k-points) to 16 s (bands at 51 k-points) on 16 vCPUs (AMD EPYC), summing to 47 s.", "Our DFT code, r²SCAN0 single point with band energies (14 atoms, 36 k-points, bands at 7 k-points, spin-polarised): 4.7 min on 16 vCPUs (Intel Xeon).", "Together these used 20 vCPU-hours."]}}